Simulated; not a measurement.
{"formula": "La5B2N6", "space_group": "C2/m", "property": "vacancy", "of": {"defect": "La vacancy", "site": ["La", "4i", 0.3083, 0, 0.1816], "charge": 0}, "method": {"name": "r²SCAN supercell, relaxed in a fixed cell", "program": "dft", "known_error": "In 25 pure metals the vacancy's energy was 0.3 eV from the measured one on average and up to 1.1 eV off; no alloy or metallic compound was checked, and of magnetic compounds only two oxides, whose O vacancies were 0.3 and 0.9 eV too high."}, "notes": ["It is in a supercell of 78 atoms that repeats every 11.0 Å.", "Its cell was run without spin, so no moment was looked for.", "In the compound the chemical potential of La is at most its element's, and wherever it is lower, the vacancy costs less by as much.", "An element's sites are numbered in the order in which the structure lists them."], "values": {"formation_energy_with_its_atom_put_in_its_element_eV": 4.46, "the_same_with_no_atom_moved_eV": 7.83, "element_as": "double hcp La (space group P6_3/mmc)", "change_of_net_moment_muB": null}, "structure": {"cell": {"a": 12.561, "b": 3.699, "c": 9.051, "beta": 105.55}, "sites": [["La", "2a", 0, 0, 0], ["La", "4i", 0.3083, 0, 0.1816], ["La", "4i", 0.3751, 0, 0.6257], ["B", "4i", 0.0546, 0, 0.5888], ["N", "4i", 0.0258, 0, 0.7363], ["N", "4i", 0.1707, 0, 0.5824], ["N", "4i", 0.3438, 0, 0.922]], "relaxed_in": "r²SCAN", "starting_structure": "a measured one from the Crystallography Open Database"}, "ground_state": {"method": "r²SCAN", "program": "dft", "energy_above_hull_meV_per_atom": 0, "magnetic_order": "none"}, "notes_on_the_results": {"notes": ["Of the sites that DFT relaxed, the cheapest is La2.", "Relaxing moves the nearest atoms: 7 N by 0.07 to 0.41 Å outwards; 2 B by 0.01 to 0.51 Å inwards. The only distance that shortens by 0.4 Å or more, to under 3.6 Å, is B–N, from 4.05 to 3.55 Å.", "A learned potential (PET-OMat) gave DFT its first guesses. It also pushed the atoms around this vacancy to look for other minima, and the lowest that it reached in that way led DFT to the form that counts. Such a search can miss a still lower one. Also relaxed: La2 from its first guess, 0.44 eV higher (its largest move is N's 0.43 Å and its shortest new contact is La–N at 2.38 Å); La3, 0.62 eV higher (its largest move is N's 0.28 Å); La1, 1.21 eV higher (its largest move is N's 0.29 Å). That comparison is only on the relaxation's coarser k-points."]}, "run_times": {"this_property": ["The learned potential PET-OMat, relaxations of a supercell with a vacancy (77 atoms, 3 defect positions): 88 s on 16 vCPUs (Intel Xeon).", "r²SCAN relaxation in a fixed cell, 6 runs (16 k-points): from 47 s (77 atoms, 6 steps) to 97 s (78 atoms, 7 steps) on 16 vCPUs (AMD EPYC), summing to 6.7 min.", "r²SCAN single point, 5 runs: from 33 s (77 atoms, 16 k-points) to 6.4 min (77 atoms, 135 k-points) on 16 vCPUs (AMD EPYC), summing to 9.3 min.", "r²SCAN single point (13 atoms, 96 k-points): 10 s on 4 vCPUs (AMD EPYC).", "Together these used 4.7 vCPU-hours.", "Its runs, timed or not, include those on the perfect crystal, but not any shared ones behind its element's energy."]}}